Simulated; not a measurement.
{"formula": "Na3OCl", "space_group": "Pm-3m", "property": "surface energy and band edges", "of": {"face": "(1 1 0)", "termination": "half a plane of Na, with NaOCl at 1.58 Å beneath it as cut"}, "method": {"name": "r²SCAN on a slab, with HSE06 for the band edges that are marked so", "program": "dft", "known_error": "In our tests on ten faces, ionisation energies were on average 0.4 eV off in HSE06 and 0.8 in r²SCAN, and up to 1.1 and 1.7 too low (MgO), and seven faces' affinities 0.3 and 0.4 eV off on average, and up to 0.9 and 1.2; the surface energy is untested."}, "notes": ["The band edges are the crystal's own, and leave out the face's states in the gap.", "The cut leaves half of one plane on each side, and a face that ends in a whole plane can have very different values.", "The cut breaks 21.3 Na–Cl (3.16 Å) and 7.1 Na–O (2.23 Å) bonds per nm², for the two new faces together.", "The slab is bare and stoichiometric. A learned potential (PET-OMat) chose its cut and starting positions, from which r²SCAN relaxed it, with its middle held. A reconstruction may have been missed.", "The remaining notes are on the crystal's structure and ground state.", "The gap in r²SCAN is typically 20 to 30% too narrow, by our tests."], "caution": "Some of these results are doubtful; see the notes after them.", "values": {"surface_energy_J_per_m2": 0.52, "ionisation_energy_eV": 3.13, "electron_affinity_eV": 0.39, "ionisation_energy_hse06_eV": 3.81, "electron_affinity_hse06_eV": 0.23, "gap_at_face_eV": 2.29, "empty_surface_states_below_conduction_bottom_eV": 0.45, "tensile_surface_stress_averaged_over_directions_N_per_m": 0.2, "outer_atoms_move_out_from_slab_middle_A": {"Na": -0.61}}, "structure": {"cell": {"a": 4.466}, "sites": [["Na", "3c", 0, 0.5, 0.5], ["O", "1b", 0.5, 0.5, 0.5], ["Cl", "1a", 0, 0, 0]], "relaxed_in": "r²SCAN", "starting_structure": "a measured one from the Crystallography Open Database", "slab": {"atoms": 35, "thickness_A": 22.1, "surface_cell": {"a": 4.47, "b": 6.32, "gamma": 90.0}}}, "ground_state": {"method": "r²SCAN", "program": "dft", "energy_above_hull_meV_per_atom": 7, "magnetic_order": "none"}, "notes_on_the_results": {"notes": ["The lowest of the face's empty states lies only 0.84 eV under the vacuum level, and so may reach well outside the face."]}, "run_times": {"this_property": ["The learned potential PET-OMat, first guess at the structure, which DFT may not use (5 atoms): 13 s on 4 vCPUs (Intel Xeon).", "The learned potential PET-OMat, screening and relaxations of candidate slabs, 3 runs (at most 128 atoms): from 58 s (1 face) to 2.1 min (7 faces) on 16 vCPUs (AMD EPYC), summing to 4.5 min.", "r²SCAN single point, 14 runs: from 2 s (5 atoms, 150 k-points) to 59 s (35 atoms, 20 k-points, cell with vacuum) on 4 vCPUs, summing to 4.4 min.", "r²SCAN single point, 8 runs (cell with vacuum): from 10 s (40 atoms, 15 k-points) to 40 s (90 atoms, 9 k-points) on 16 vCPUs (AMD EPYC), summing to 2.9 min.", "r²SCAN relaxation in a fixed cell, 3 runs (cell with vacuum): from 33 s (20 atoms, 16 k-points, 4 steps) to 53 s (30 atoms, 8 k-points, 5 steps) on 4 vCPUs, summing to 2.0 min.", "r²SCAN relaxation in a fixed cell, 7 runs (cell with vacuum): from 11 s (30 atoms, 16 k-points, 3 steps) to 64 s (90 atoms, 4 k-points, 7 steps) on 16 vCPUs (AMD EPYC), summing to 3.8 min.", "r²SCAN single point with band energies, 5 runs (cell with vacuum): from 15 s (30 atoms, 25 k-points, bands at 23 k-points) to 86 s (90 atoms, 9 k-points, bands at 14 k-points) on 16 vCPUs (AMD EPYC), summing to 4.0 min.", "r²SCAN single point with band energies (5 atoms, 5×5×5 k-mesh, bands at 1 k-point): 4 s on 4 vCPUs (AMD EPYC).", "HSE06 single point with band energies (5 atoms, 5×5×5 k-mesh, bands at 2 k-points): 7 s on 16 vCPUs (AMD EPYC).", "HSE06 single point, 5 runs (cell with vacuum): from 13 s (20 atoms, 9 k-points) to 86 s (60 atoms, 4 k-points) on 16 vCPUs (AMD EPYC), summing to 3.8 min.", "Together these used 5.6 vCPU-hours.", "These runs were for 5 cuts of its faces together."]}}